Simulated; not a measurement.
{"formula": "RuOF", "space_group": "P2_1/c", "property": "orbital make-up of the electronic states", "method": {"name": "r²SCAN, with Löwdin's projections of the states", "program": "our DFT code", "known_error": "In our tests on 61 crystals, our DFT code and VASP agreed within 0.05 eV on a centre and 1 point on a share nine times in ten, but another choice of orbitals often changes a share by 10 to 60% of itself, and typically moves a centre by 0.1 eV, or by 0.3 for an early metal's d and 0.7 for a metal's p."}, "notes": ["Our DFT code projects the states on free atoms' orbitals, made orthogonal by Löwdin's method, and our own script averages over energy, so counts and shares are approximate.", "A shell's centre is the mean energy of the middle 80% of its filled states, over all its element's atoms, and its marks are the means around their 10% and 90% points. Its count includes its share of the bonds, so a formally empty shell has one too.", "What a shell has below the lowest energy that is counted, as in the 2s bands of N, O and F, is left out, so its count can be short.", "Energies are from the Fermi level, and states are counted down to −12 eV. A shell may have gaps between its marks, so its centre is a mean and needn't be a level. Weight in a distant band can pull a mark far out, and the centre too.", "Densities of states are of both spins, and are converged to about 5%, except beside narrow peaks and in dips. Those at the Fermi level are averaged over about 0.1 eV, so beside a steep edge they take in its tail.", "The rest of the states lies in shells that aren't named, such as most elements' outer s, or in no orbital, as between the atoms. Most metals' empty p shells aren't projected on, so their neighbours' counts and shares take in part of that weight."], "structure": {"cell": {"a": 5.039, "b": 4.688, "c": 5.66, "beta": 98.92}, "sites": [["Ru", "4e", 0.2364, 0.0272, 0.3654], ["O", "4e", 0.0849, 0.1976, 0.6352], ["F", "4e", 0.4061, 0.7115, 0.6092]], "relaxed_in": "r²SCAN", "starting_structure": "a calculated one from the Open Quantum Materials Database"}, "values": {"filled_shells": {"Ru 4d": {"electrons_per_atom": 6.3, "centre_eV": -2.67, "lower_mark_eV": -7.9, "upper_mark_eV": -0.5}, "O 2p": {"electrons_per_atom": 4.7, "centre_eV": -5.93, "lower_mark_eV": -8.1, "upper_mark_eV": -2.8}, "F 2p": {"electrons_per_atom": 5.6, "centre_eV": -6.8, "lower_mark_eV": -8.4, "upper_mark_eV": -4.6}}, "states_at_the_fermi_level_per_eV_per_atom": 0.26, "mean_states_per_eV_per_atom_in_ranges_from_the_fermi_level": {"−1.5 to 0 eV": 0.85, "−0.3 to 0 eV": 0.44, "0 to 0.3 eV": 0.36, "0 to 1.5 eV": 0.3}, "shares_at_the_fermi_level_percent": {"Ru 4d": 70, "O 2p": 23, "F 2p": 4, "the rest": 3}, "states_at_the_fermi_level_per_eV_per_atom_of_its_element": {"Ru 4d": 0.54, "O 2p": 0.18, "F 2p": 0.033}}, "ground_state": {"method": "r²SCAN", "program": "our DFT code", "energy_above_hull_meV_per_atom": 105, "magnetic_order": "none"}, "notes_on_the_results": {"notes": ["Within 1.5 eV of the Fermi level the density of states, per eV and atom and averaged over about 0.1 eV, is highest (1.34) at −0.85 eV. It stays above half of that from −1.63 to −0.53 eV, which reaches beyond those 1.5 eV. Within 1.5 eV of the Fermi level it is lowest (0.044) at +1.10 eV."]}, "run_times": {"this_property": ["Our DFT code, r²SCAN single point with density of states (12 atoms, 392 k-points, 2,184-point k-mesh for the density of states): 34 s on 16 vCPUs (AMD EPYC)."]}}